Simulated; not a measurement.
{"formula": "Y2Ag7Al3", "space_group": "P2/m", "property": "orbital make-up of the electronic states", "method": {"name": "r²SCAN, with Löwdin's projections of the states", "program": "our DFT code", "known_error": "In our tests on 61 crystals, our DFT code and VASP agreed within 0.05 eV on a centre and 1 point on a share nine times in ten, but another choice of orbitals often changes a share by 10 to 60% of itself, and typically moves a centre by 0.1 eV, or by 0.3 for an early metal's d and 0.7 for a metal's p."}, "notes": ["Our DFT code projects the states on free atoms' orbitals, made orthogonal by Löwdin's method, and our own script averages over energy, so counts and shares are approximate.", "A shell's centre is the mean energy of the middle 80% of its filled states, over all its element's atoms, and its marks are the means around their 10% and 90% points. Its count includes its share of the bonds, so a formally empty shell has one too.", "Energies are from the Fermi level, and states are counted down to −12 eV, or −17 for Y 4d and Al 3p. A shell may have gaps between its marks, so its centre is a mean and needn't be a level. Weight in a distant band can pull a mark far out, and the centre too.", "Densities of states are of both spins, and are converged to about 5%, except beside narrow peaks and in dips. Those at the Fermi level are averaged over about 0.1 eV, so beside a steep edge they take in its tail.", "The rest of the states lies in shells that aren't named, such as most elements' outer s, or in no orbital, as between the atoms. Most metals' empty p shells aren't projected on, so their neighbours' counts and shares take in part of that weight.", "The d shell of Y is wide enough to take in part of the neighbours' states, so its weight in the filled states and at the Fermi level can be too high."], "structure": {"cell": {"a": 5.526, "b": 4.525, "c": 9.24, "beta": 90.51}, "sites": [["Y", "2m", 0.2406, 0, 0.749], ["Ag", "1b", 0, 0.5, 0], ["Ag", "1e", 0.5, 0.5, 0], ["Ag", "1f", 0, 0.5, 0.5], ["Ag", "2m", 0.2552, 0, 0.0933], ["Ag", "2m", 0.2699, 0, 0.4123], ["Al", "1h", 0.5, 0.5, 0.5], ["Al", "2n", 0.2427, 0.5, 0.2486]], "relaxed_in": "r²SCAN", "starting_structure": "a calculated one, made by putting other elements into a structure from the Materials Project or the Crystallography Open Database and relaxing it with the learned potential PET-OMat"}, "values": {"filled_shells": {"Y 4d": {"electrons_per_atom": 2.0, "centre_eV": -2.12, "lower_mark_eV": -6.1, "upper_mark_eV": -0.2}, "Ag 4d": {"electrons_per_atom": 9.8, "centre_eV": -5.36, "lower_mark_eV": -6.5, "upper_mark_eV": -4.1}, "Al 3p": {"electrons_per_atom": 2.7, "centre_eV": -3.07, "lower_mark_eV": -6.7, "upper_mark_eV": -0.5}}, "states_at_the_fermi_level_per_eV_per_atom": 0.38, "mean_states_per_eV_per_atom_in_ranges_from_the_fermi_level": {"−1.5 to 0 eV": 0.43, "−0.3 to 0 eV": 0.43, "0 to 0.3 eV": 0.39, "0 to 1.5 eV": 0.34}, "shares_at_the_fermi_level_percent": {"Y 4d": 38, "Al 3p": 27, "Ag 4d": 8, "the rest": 27}, "states_at_the_fermi_level_per_eV_per_atom_of_its_element": {"Y 4d": 0.87, "Ag 4d": 0.052, "Al 3p": 0.41}}, "ground_state": {"method": "r²SCAN", "program": "our DFT code", "energy_above_hull_meV_per_atom": 39, "magnetic_order": "none"}, "notes_on_the_results": {"notes": ["Within 1.5 eV of the Fermi level the density of states, per eV and atom and averaged over about 0.1 eV, is highest (0.48) at −0.80 eV. Within 1.5 eV of the Fermi level it is lowest (0.24) at +1.35 eV."]}, "run_times": {"this_property": ["Our DFT code, r²SCAN single point with density of states (12 atoms, 224 k-points, 1,260-point k-mesh for the density of states): 50 s on 16 vCPUs (AMD EPYC)."]}}